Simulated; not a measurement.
{"formula": "SmCoAsO", "space_group": "P4/nmm", "property": "orbital make-up of the electronic states", "method": {"name": "r²SCAN, with Löwdin's projections of the states", "program": "our DFT code", "known_error": "In our tests on 61 crystals, our DFT code and VASP agreed within 0.05 eV on a centre and 1 point on a share nine times in ten, but another choice of orbitals often changes a share by 10 to 60% of itself, and typically moves a centre by 0.1 eV, or by 0.3 for an early metal's d and 0.7 for a metal's p."}, "notes": ["Our DFT code projects the states on free atoms' orbitals, made orthogonal by Löwdin's method, and our own script averages over energy, so counts and shares are approximate.", "A shell's centre is the mean energy of the middle 80% of its filled states, over all its element's atoms, and its marks are the means around their 10% and 90% points. Its count includes its share of the bonds, so a formally empty shell has one too.", "What a shell has below the lowest energy that is counted, as in the 2s bands of N, O and F, is left out, so its count can be short.", "Energies are from the Fermi level, and states are counted down to −12 eV, or −17 for As 4s. A shell may have gaps between its marks, so its centre is a mean and needn't be a level. Weight in a distant band can pull a mark far out, and the centre too.", "Densities of states are of both spins, and are converged to about 5%, except beside narrow peaks and in dips. Those at the Fermi level are averaged over about 0.1 eV, so beside a steep edge they take in its tail.", "The rest of the states lies in shells that aren't named, such as most elements' outer s, or in no orbital, as between the atoms. Most metals' empty p shells aren't projected on, so their neighbours' counts and shares take in part of that weight.", "The d shell of Sm is wide enough to take in part of the neighbours' states, so its weight in the filled states and at the Fermi level can be too high.", "The remaining notes are on the crystal's structure and ground state.", "Sm is calculated as trivalent, with its 4f electrons held in the core, so their moment and levels are left out. Its PAW file is pslibrary's, regenerated with an added f projector that was set by agreement with VASP.", "r²SCAN can give a metal moments that are too large, or that the real one lacks, and can choose the wrong order."], "caution": "The crystal's structure or ground state is in some doubt; see the notes after the results.", "structure": {"origin_choice": 2, "cell": {"a": 3.961, "c": 8.166}, "sites": [["Sm", "2c", 0.25, 0.25, 0.358], ["Co", "2a", 0.75, 0.25, 0], ["As", "2c", 0.25, 0.25, 0.8557], ["O", "2b", 0.75, 0.25, 0.5]], "relaxed_in": "r²SCAN", "starting_structure": "a calculated one from the Materials Project"}, "values": {"filled_shells": {"Sm 5d": {"electrons_per_atom": 1.5, "centre_eV": -4.52, "lower_mark_eV": -6.4, "upper_mark_eV": -1.8}, "Co 3d": {"electrons_per_atom": 8.0, "centre_eV": -1.95, "lower_mark_eV": -4.1, "upper_mark_eV": -0.7}, "As 4s": {"electrons_per_atom": 1.6, "centre_eV": -11.89, "lower_mark_eV": -12.7, "upper_mark_eV": -8.6}, "As 4p": {"electrons_per_atom": 3.8, "centre_eV": -4.08, "lower_mark_eV": -5.8, "upper_mark_eV": -1.8}, "O 2p": {"electrons_per_atom": 4.8, "centre_eV": -4.31, "lower_mark_eV": -5.4, "upper_mark_eV": -3.1}}, "states_at_the_fermi_level_per_eV_per_atom": 0.23, "mean_states_per_eV_per_atom_in_ranges_from_the_fermi_level": {"−1.5 to 0 eV": 0.67, "−0.3 to 0 eV": 0.24, "0 to 0.3 eV": 0.24, "0 to 1.5 eV": 0.43}, "shares_at_the_fermi_level_percent": {"Co 3d": 52, "As 4p": 28, "Sm 5d": 10, "O 2p": 3, "As 4s": 1, "the rest": 6}, "states_at_the_fermi_level_per_eV_per_atom_of_its_element": {"Sm 5d": 0.097, "Co 3d": 0.49, "As 4s": 0.006, "As 4p": 0.26, "O 2p": 0.028}}, "ground_state": {"method": "r²SCAN", "program": "our DFT code", "energy_above_hull_meV_per_atom": 0, "magnetic_order_without_4f_moments": "ferromagnetic", "kind_of_order_is_decided_in_this_method": false}, "notes_on_the_results": {"notes": ["Within 1.5 eV of the Fermi level the density of states, per eV and atom and averaged over about 0.1 eV, is highest (1.21) at the lower end of that range. Within 1.5 eV of the Fermi level it is lowest (0.23) at the Fermi level.", "The remaining notes are on the crystal's structure and ground state.", "The magnetic order is undecided, since the lowest states are too close to rank with confidence."]}, "run_times": {"this_property": ["Our DFT code, r²SCAN single point with density of states (8 atoms, 405 k-points, 2,312-point k-mesh for the density of states, spin-polarised): 31 s on 16 vCPUs (AMD EPYC)."]}}